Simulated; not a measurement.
{"formula": "AuSnP2", "space_group": "C2/m", "property": "plasma frequency and Fermi velocity", "method": {"name": "r²SCAN", "program": "The DFT code and BoltzTraP2 26.3.1", "known_error": "In our tests on 28 metals, its plasma frequencies missed the measured ones by 13% in the median and were mostly too high, most of all in the magnets Fe and FeSn, at 1.7 and 2.6 times the measured."}, "notes": ["BoltzTraP2 interpolated the bands from 761 irreducible k-points. The sums over the Fermi surface are at 300 K, without spin–orbit coupling. The plasma frequency is Drude's, unscreened. All electrons are taken to have one mean free path λ, which isn't calculated. Correlations that make electrons heavier are left out."], "structure": {"cell": {"a": 11.069, "b": 3.315, "c": 4.892, "beta": 111.22}, "sites": [["Au", "2a", 0, 0, 0], ["Sn", "2d", 0, 0.5, 0.5], ["P", "4i", 0.2336, 0, 0.1336]], "relaxed_in": "r²SCAN", "starting_structure": "a calculated one from the Alexandria database"}, "values": {"plasma_frequency_eV": 5.97, "rms_fermi_velocity_1e5_m_per_s": 11.0, "resistivity_times_mean_free_path_1e-16_ohm_m2": 15.7, "lowest_plasma_frequency_eV": 4.46, "highest_plasma_frequency_eV": 7.18, "resistivity_times_mean_free_path_along_best_axis_1e-16_ohm_m2": 11.0, "resistivity_times_mean_free_path_along_worst_axis_1e-16_ohm_m2": 26.2}, "ground_state": {"method": "r²SCAN", "program": "dft", "energy_above_hull_meV_per_atom": 30, "magnetic_order": "none"}, "notes_on_the_results": {"notes": ["The plasma frequency is 7.18 eV at 8° from c, 5.97 along b and 4.46 at 8° from the normal to the bc plane, with a root mean square of 5.97. On their own k-mesh, these sums have 0.23 states per eV and atom at the Fermi level.", "The resistivity times λ is 11.0 × 10⁻¹⁶ Ω m² at 4° from c, 16.4 along b and 26.2 at 4° from the normal to the bc plane, with a harmonic mean of 15.7."]}, "run_times": {"this_property": ["r²SCAN single point with band energies, 2 runs (4 atoms, 512 k-points): 13 s (bands at 257 k-points) and 18 s (bands at 320 k-points) on 4 vCPUs (AMD EPYC).", "r²SCAN single point with band energies (4 atoms, 512 k-points, bands at 761 k-points): 6 s on 16 vCPUs (AMD EPYC).", "BoltzTraP2, band interpolation and Boltzmann transport, 2 runs (4 atoms, 3 bands): 7 s (257 irreducible k-points) and 8 s (761 irreducible k-points) on 4 vCPUs (AMD EPYC).", "Together these used 4.7 vCPU-minutes."]}}